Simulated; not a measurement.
{"formula": "ScN", "space_group": "Fm-3m", "property": "point defect", "of": {"defect": "S on N's site"}, "method": {"name": "HSE06 supercell at one k-point, with the atoms relaxed from where r²SCAN left them after a search in PBEsol, and corrected for its size, with r²SCAN's changes of energy in a larger supercell of 128 atoms", "program": "VASP 6.6.1, with our DFT code for the band gap and the permittivities, and pydefect 0.10.1 for the correction", "known_error": "Twenty donors' levels were 0.13 eV from measured ones on average, but the eight deeper than 0.1 eV were 0.3 off and the worst 1.2; those tests had no larger supercell and no relaxation in the hybrid."}, "notes": ["Charges from +1 to −1 were calculated, in a supercell of 54 atoms whose images lie 9.5 Å apart. There, at one mean-value k-point, away from Γ, VASP relaxed seven defect structures with PBEsol, and then, with r²SCAN, the best at each charge that the defect held. A relaxation stops, often at its first step in the second functional, once it is predicted to gain under 4 meV more in the first or 8 meV in the second, and that gain is counted. One that runs out of steps may have up to 50 meV left. The size correction (after Kumagai and Oba) uses a static permittivity of 50.", "Only the nearest neighbours are listed, so longer bonds may be left out.", "A shallow level's depth isn't the hybrid's own, since the model takes its mass and permittivity from the study in r²SCAN."], "caution": "Some of these results are doubtful; see the notes after them.", "values": {"host_band_gap_eV": 0.92, "stable_charges": [1, 0], "further_charges_may_be_stable": true, "transition_levels": [{"charges": "+1/0", "above_valence_band_eV": 0.92, "below_conduction_band_eV": 0.0, "kind": "shallow donor"}]}, "structure": {"cell": {"a": 4.498}, "sites": [["Sc", "4a", 0, 0, 0], ["N", "4b", 0.5, 0.5, 0.5]], "relaxed_in": "r²SCAN", "starting_structure": "a measured one from the Crystallography Open Database"}, "ground_state": {"method": "r²SCAN", "program": "our DFT code", "energy_above_hull_meV_per_atom": 0, "magnetic_order": "none"}, "notes_on_the_results": {"notes": ["VASP then relaxed the perfect cell and two of the defect's structures in HSE06, on the same lattice. The perfect cell's atoms hardly moved. The valence-band top is the perfect cell's highest level, moved by r²SCAN's step from its k-point to the true top, and the gap of 0.9 eV is HSE06's by our DFT code.", "With r²SCAN, VASP also relaxed the states that are stable or nearly so in a larger supercell, of 128 atoms whose images lie 12.7 Å apart, and corrected them likewise. That changed their energies by −0.12 eV at +1. HSE06 wasn't run in that cell, and its energies at those charges are given the same changes.", "As the Fermi level rises through the gap, the defect's charge goes from +1 to 0. (+1/0) is shallow: no deeper state of its electron was found, and a hydrogen-like model with a calculated band mass of 0.25 free-electron masses binds it by under 0.01 eV. No negative state was found to be stable in the gap.", "Counting from the valence-band top, the study from r²SCAN's energies, in the same gap, has (+1/0) shallow, under 0.01 eV from the conduction-band bottom by a hydrogen-like model.", "At a charge of +1, it has 6 Sc at 2.41 Å, where N had 6 Sc at 2.25 Å.", "In HSE06 some of the charge is in a band at a charge of 0, so that state is left out.", "The defect's own relaxation in HSE06 gained 0.00 eV at +1.", "At a charge of −1 the extra electrons spread widely from each of the search's usual starting structures that settled in PBEsol, whose conduction band lies too low. So three distorted starting structures were relaxed again at a k-point where that band lies 0.48 eV higher. None gave a settled structure with those electrons localised in the gap. A DX centre isn't ruled out.", "These further numbers aren't settled. A state at a charge of 0 isn't counted, since some of the charge is in a band. If it is counted, then by HSE06's own states, at +1 and 0, (+1/0) lies 0.75 eV inside the conduction band. The energy of so spread an electron depends on the cell. At its one k-point, the perfect crystal's lowest empty level lies 0.99 eV above the conduction-band bottom, and the electron gains up to 0.21 eV by exchange with itself.", "The remaining notes are on the crystal's structure and ground state.", "In r²SCAN, a gap as narrow as this crystal's is often half the real one, or less."]}, "run_times": {"this_property": ["Our DFT code, r²SCAN single point (2 atoms, 7×7×7 k-mesh): 4 s on 4 vCPUs (AMD EPYC).", "Our DFT code, HSE06 single point with band energies (2 atoms, 9×9×9 k-mesh, bands at 1 k-point): 7 s on 16 vCPUs (AMD EPYC).", "Our DFT code, r²SCAN single point with band energies (2 atoms, 9×9×9 k-mesh, bands at 4 k-points): 3 s on 4 vCPUs (AMD EPYC).", "Our DFT code, r²SCAN DFPT Γ-point phonons, permittivity and Born charges with their ground state (2 atoms, 10×10×10 k-mesh, 14×14×14 k-mesh for the density and further k-points of its own for the field's response): 13 s on 4 vCPUs (AMD EPYC).", "pydefect, finite-size charge corrections, 8 runs: 2 to 3 s each on 4 vCPUs (AMD EPYC), summing to 18 s.", "Its runs, timed or not, include those on the perfect crystal, and the semilocal search for the defect's structures."]}}